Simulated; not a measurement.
{"formula": "C12H7F4I2NO", "space_group": "P-1", "property": "relaxed structure and formation energy", "method": {"name": "r²SCAN+rVV10", "program": "dft", "known_error": "On molecular and organic crystals with hydrogen in our tests, none with a Hubbard U, it put 14 formation energies 0.1 eV per atom below their measured enthalpies, and made volumes 5% too small, on average. Its competing phases and elements may have used any of our builds. Put on one zero, their energies agreed within 0.13 meV per atom in nine of ten, but about one magnetic run in fifty ended in another state."}, "notes": ["The values with spin–orbit coupling rest on a further run, with no atom moved. All the others leave it out.", "The hull is built from a list of measured and predicted phases of these elements, in the same method. Most of those were relaxed by a learned potential and then loosely by DFT, which in a few left the potential's cell as it was.", "The formation energy leaves out zero-point energy, which matters with so much hydrogen.", "The cohesive energy is relative to free atoms, and not to free molecules.", "An organic compound can lie far above the hull and still keep, since its bonds change only over high barriers.", "The groups are judged by their atoms' distances, and leave out bonds to metals.", "A label such as C1 counts that element's sites, in the structure's order.", "The formation energy is relative to graphite, H₂ molecules, O₂ molecules, N₂ molecules, solid I₂ and F₂ molecules.", "Our list of phases has no other structure of this formula, so none was compared.", "In a crystal of molecules, the gap in r²SCAN+rVV10 was typically 35 to 45% narrower than by G₀W₀ in our tests."], "structure": {"cell": {"a": 7.95, "b": 8.391, "c": 11.321, "alpha": 87, "beta": 78.78, "gamma": 66.72}, "sites": [["C", "2i", 0.0112, 0.3034, 0.086], ["C", "2i", 0.0194, 0.7823, 0.0042], ["C", "2i", 0.1222, 0.1294, 0.9012], ["C", "2i", 0.1234, 0.2615, 0.5265], ["C", "2i", 0.1901, 0.2998, 0.0807], ["C", "2i", 0.1654, 0.0336, 0.3735], ["C", "2i", 0.2021, 0.0781, 0.48], ["C", "2i", 0.238, 0.8636, 0.3325], ["C", "2i", 0.2987, 0.1249, 0.8962], ["C", "2i", 0.3167, 0.9422, 0.5412], ["C", "2i", 0.3309, 0.2099, 0.9855], ["C", "2i", 0.3859, 0.7731, 0.4989], ["H", "2i", -0.0112, 0.336, 0.501], ["H", "2i", 0.1064, 0.2679, 0.6243], ["H", "2i", 0.0771, 0.1323, 0.3215], ["H", "2i", 0.216, 0.3269, 0.4886], ["H", "2i", 0.2157, 0.8212, 0.2506], ["H", "2i", 0.3512, 0.9664, 0.6246], ["H", "2i", 0.4712, 0.661, 0.5432], ["O", "2i", 0.4092, 0.5728, 0.3587], ["N", "2i", 0.3451, 0.7351, 0.3959], ["I", "2i", 0.2244, 0.5697, 0.7804], ["I", "2i", 0.2636, 0.4278, 0.2037], ["F", "2i", 0.0885, 0.0487, 0.8155], ["F", "2i", 0.1867, 0.7842, 0.0033], ["F", "2i", 0.4359, 0.0425, 0.8049], ["F", "2i", 0.5032, 0.2047, 0.9744]], "relaxed_in": "r²SCAN+rVV10", "before_relaxation": {"source": "a measured one from the Crystallography Open Database", "space_group": "P-1", "cell": {"a": 7.94, "b": 8.569, "c": 11.55, "alpha": 89.24, "beta": 83.74, "gamma": 65.57}, "sites": [["C", "2i", 0.0096, 0.3069, 0.0867], ["C", "2i", 0.0243, 0.7779, 0.0027], ["C", "2i", 0.1106, 0.1363, 0.9072], ["C", "2i", 0.1212, 0.2517, 0.5321], ["C", "2i", 0.1866, 0.3053, 0.0848], ["C", "2i", 0.1922, 0.031, 0.3705], ["C", "2i", 0.2078, 0.0701, 0.4836], ["C", "2i", 0.2709, 0.8651, 0.3274], ["C", "2i", 0.2837, 0.135, 0.905], ["C", "2i", 0.3064, 0.9332, 0.5496], ["C", "2i", 0.3209, 0.2186, 0.993], ["C", "2i", 0.383, 0.7675, 0.5052], ["H", "2i", 0.0051, 0.316, 0.4982], ["H", "2i", 0.0945, 0.2516, 0.617], ["H", "2i", 0.1258, 0.1207, 0.3218], ["H", "2i", 0.2075, 0.3057, 0.5128], ["H", "2i", 0.2597, 0.8412, 0.2493], ["H", "2i", 0.3213, 0.9544, 0.6275], ["H", "2i", 0.4493, 0.6756, 0.5523], ["O", "2i", 0.4366, 0.5757, 0.3529], ["N", "2i", 0.3639, 0.7358, 0.3948], ["I", "2i", 0.2143, 0.568, 0.7859], ["I", "2i", 0.2669, 0.4302, 0.2078], ["F", "2i", 0.0725, 0.0563, 0.8217], ["F", "2i", 0.1909, 0.7812, 0.0049], ["F", "2i", 0.4151, 0.0536, 0.8173], ["F", "2i", 0.4915, 0.2136, 0.9864]]}}, "values": {"formation_energy_eV_per_atom": -0.261, "energy_above_hull_meV_per_atom": 422, "cohesive_energy_eV_per_atom": 4.82, "band_gap_eV": 3.19, "gap_is_direct": false, "least_direct_gap_eV": 3.23, "density_g_per_cm3": 2.5, "volume_Å3_per_atom": 12.6, "magnetic_order": "none", "formation_energy_with_spin_orbit_eV_per_atom": -0.26, "band_gap_with_spin_orbit_eV": 3.12, "least_direct_gap_with_spin_orbit_eV": 3.2, "covalent_groups_of_non_metals_per_formula_unit": {"C6F4I2": 1, "C6H7NO": 1}, "dimensions_of_bonding": 0, "is_polar": false, "nearest_neighbours_Å": {"C–H": 1.08, "O–N": 1.31, "C–F": 1.33, "C–C": 1.38, "C–I": 2.1}, "neighbours": {"C1 and C5": "2 C at 1.39 to 1.40 Å (119° apart) and 1 I at 2.10 Å", "C2, C3, C9 and C11": "1 F at 1.33 to 1.34 Å and 2 C at 1.38 to 1.39 Å", "C4": "3 H (2 at 1.09 and 1 at 1.10 Å) and 1 C at 1.49 Å", "C6 and C10": "1 H at 1.08 Å and 2 C at 1.38 to 1.40 Å (C–C–C 121°)", "C7": "3 C (2 at 1.40 and 1 at 1.49 Å)", "C8 and C12": "1 H at 1.08 Å, 1 N at 1.35 to 1.36 Å and 1 C at 1.38 Å (N–C–C 120 to 121°)", "H1, H2, H3, H4, H5, H6 and H7": "1 C at 1.08 to 1.10 Å", "O": "1 N at 1.31 Å", "N": "1 O at 1.31 Å and 2 C at 1.35 and 1.36 Å", "I1 and I2": "1 C at 2.10 Å", "F1, F2, F3 and F4": "1 C at 1.33 to 1.34 Å"}, "lowest_mixture_of_other_formulas": [{"formula": "NH4(HF)3F", "space_group": "R3c", "share_of_atoms": 0.444, "formation_energy_eV_per_atom": -1.365, "structure_is_from": "the Materials Project"}, {"formula": "C", "share_of_atoms": 0.426}, {"formula": "I2", "share_of_atoms": 0.074}, {"formula": "CO2", "space_group": "Pa-3", "share_of_atoms": 0.056, "formation_energy_eV_per_atom": -1.384, "structure_is_from": "the Materials Project"}], "energy_above_that_mixture_meV_per_atom": 422}, "measured": ["Measured at 120 K: a = 7.940 Å, b = 8.569 Å, c = 11.550 Å, α = 89.24°, β = 83.74° and γ = 65.57° (CrystEngComm, 2014; COD 7214089). The relaxed volume is 4.3% smaller. In the measured cell, the relaxed fractional coordinates put every atom but H within 0.27 Å of its measured place, and every H within 0.45 Å. A measured place of H is often rough, above all where it was found with X-rays, which hardly see H and put it too near the atom that it is bonded to."], "notes_on_the_results": {"notes": ["DFT reaches this structure both by itself and after a learned potential has taken the relaxation's first steps. No distortion of lower symmetry was looked for, except any that an order of spins or orbitals brings, so the crystal may be unstable against one.", "The strongest bonds, judged by their lengths, form separate C₆H₇ON and C₆I₂F₄ groups, and the shortest contact between those is H–O at 2.17 Å. That joins two of one kind of part, and not parts of different kinds. Between atoms other than H it is F–F at 2.56 Å.", "No moments survive from a start with parallel spins.", "The band gap is indirect, from a point near k = (0.17, 0.5, −0.17) to the zone-boundary point k = (0.5, 0.5, 0). At their nearest, the two edges' k-points lie 0.29 Å⁻¹ apart. The least direct gap lies at the zone-boundary point k = (0.5, 0.5, 0). Here k is in the reciprocal axes of the conventional cell."]}, "run_times": {"relaxation_and_ground_state": ["The learned potential PET-MAD, first guess at the structure, which DFT may not use (54 atoms): 1.7 min on 4 vCPUs (AMD EPYC).", "r²SCAN+rVV10 single point, 3 runs (54 atoms): from 7 s (12 k-points) to 29 s (18 k-points, spin-polarised) on 16 vCPUs (Intel Xeon), summing to 62 s.", "r²SCAN+rVV10 relaxation, 5 runs (54 atoms): from 18 s (18 k-points, 2 steps) to 2.4 min (18 k-points, 17 steps) on 16 vCPUs (Intel Xeon), summing to 5.2 min.", "r²SCAN+rVV10 single point with band energies, 3 runs (54 atoms, 18 k-points): from 19 s (bands at 15 k-points) to 42 s (bands at 96 k-points) on 16 vCPUs (Intel Xeon), summing to 97 s.", "r²SCAN+rVV10+SOC single point with band energies (54 atoms, 12 k-points, bands at 13 k-points): 27 s on 16 vCPUs (Intel Xeon).", "Together these used 2.3 vCPU-hours."]}}